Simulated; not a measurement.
{"formula": "BaFe2CmO5", "space_group": "P4/mmm", "property": "effective masses", "method": {"name": "r²SCAN+U without spin–orbit coupling or phonons, as the bare bands' conductivity masses, averaged over each edge's carriers at 300 K", "program": "The DFT code and BoltzTraP2 26.3.1", "known_error": "We have no test on magnets or on bands as narrow as its electrons', whose masses depend strongly on the functional and the U, and whose real carriers often hop as small polarons."}, "notes": ["A carrier's mass is the harmonic mean over directions.", "The distance to the next band is the least at one k-point, among the states within 0.1 eV of the edge.", "The masses are averaged over magnetic domains.", "The moments are held in their order, which a real crystal may have lost at 300 K. Another order, even of nearly the same energy, can halve or double a heavy mass.", "These masses can depend strongly on the U, and with the same U two codes differed by a quarter in one of our tests. Real carriers in such a crystal may hop as small polarons, which are left out.", "In reality an actinide's 5f bands are much changed by spin–orbit coupling and by correlation, which are left out, so the figures for any edge that is made of them are only a rough guide.", "The remaining notes are on the crystal's structure and ground state.", "Nearly all the compounds of Cm from which the hull is built are copies of like elements' compounds, so a missing competing phase is likelier than usual.", "In our tests on oxides, the gap in r²SCAN with a U missed measured ones by 0.5 eV on average, and was about as often too wide as too narrow.", "r²SCAN+U can choose the wrong magnetic order, or give one to a crystal that really has none."], "caution": "Some of these results are doubtful; see the notes after them.", "structure": {"cell": {"a": 3.969, "c": 7.553}, "sites": [["Ba", "1a", 0, 0, 0], ["Fe", "2h", 0.5, 0.5, 0.2664], ["Cm", "1b", 0, 0, 0.5], ["O", "1c", 0.5, 0.5, 0], ["O", "4i", 0, 0.5, 0.303]], "relaxed_in": "r²SCAN+U (U = 2.5 eV on Fe)", "starting_structure": "a calculated one, made by putting other elements into a structure from the Materials Project or the Crystallography Open Database, with its cell estimated from like compounds, by learned potentials and a fit to DFT's volumes"}, "values": {"electron_mass_mₑ": 6.8, "electron_masses_by_direction_mₑ": {"in the ab plane": 6.9, "along c": 6.6}, "electron_density_of_states_mass_mₑ": 8.2, "effective_density_of_conduction_states_at_300_K_per_cm3": 5.9e+20, "distance_to_the_next_conduction_band_of_its_spin_eV": 0.46, "hole_mass_mₑ": 1.7, "hole_masses_by_direction_mₑ": {"in the ab plane": 3.0, "along c": 0.87}, "hole_density_of_states_mass_mₑ": 4.5, "effective_density_of_valence_states_at_300_K_per_cm3": 2.4e+20, "distance_to_the_next_valence_band_of_its_spin_eV": 1.06}, "ground_state": {"method": "r²SCAN+U", "program": "dft", "energy_above_hull_meV_per_atom": 17, "magnetic_order": "antiferromagnetic"}, "notes_on_the_results": {"notes": ["The gap of these bands, 0.88 eV, is well under HSE06's, 1.49, so their edges may be other states than the real ones, or have other shapes.", "The magnetic cell is twice as large as the crystal's primitive cell. That folds the bands, so the next band can be the same one, brought from another wavevector.", "The remaining notes are on the crystal's structure and ground state.", "The crystal lies 17 meV per atom above another structure of this formula, one built by analogy with a form of BaNdFe₂O₅, in space group Pmma.", "The lowest calculated mixture of competing phases rests on the fitted energy of Fe, with which that metal's compounds are usually off by 0.1 eV for each of its atoms, and seldom by over 0.3. Alloys and other metal-rich compounds of Fe are left out in r²SCAN+U, and one of them might lower the mixture."]}, "run_times": {"this_property": ["r²SCAN+U single point with band energies, 7 runs (18 atoms, 200 k-points, spin-polarised): from 44 s (bands at 257 k-points) to 2.3 min (bands at 320 k-points) on 16 vCPUs, summing to 9.5 min.", "BoltzTraP2, band interpolation and Boltzmann transport (18 atoms, 4 bands, 593 irreducible k-points): 24 s on 4 vCPUs (AMD EPYC).", "Together these used 2.6 vCPU-hours."]}}